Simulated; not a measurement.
{"defect": "Pt in place of Si", "passivant": "H", "place": "3.4 Å into the Si from interface 1, Si(001) under Si₄O₅N₂", "stack": "Si₄O₅N₂ on Si(001)", "series": ["H beside an impurity on one Si site of Si (at Si94) in a stack of Si₄O₅N₂ on Si(001), by the impurity"], "model": "The clean cell has 236 atoms and is 11.5 × 11.5 Å in the plane. It repeats 18 Å of Si and 11 Å of amorphous Si₄O₅N₂, with no vacuum. In the plane the Si has r²SCAN's lattice constant (a = 5.444 Å). The film is one small, fully bonded network of about 2.4 g/cm³, which stands in for the glass. The channel's atoms with one, two and three bonds to O or N number 4, 4 and 1 at interface 1, and 4, 5 and 3 at interface 2. The cell is one of 48 networks that were annealed by switching bonds under a model of springs, with six H atoms on chosen sorts of site. The learned potential PET-MAD relaxed the lowest, and r²SCAN chose among eight for a low energy, a clean gap, a small field in the channel and a usual density. The cell was aged until 47 anneals and pushes with PET-MAD proposed nothing that r²SCAN put 0.01 eV lower. r²SCAN then relaxed its atoms and its period. A real interface has many local structures, and this is only one.", "method": "Plane-wave PAW DFT in our DFT code, with waves that fade out about a cutoff of 510 eV and end at 561, the one k-point (¼, ¼, ¼) and 0.01 eV of Gaussian smearing. The meta-GGA r²SCAN and the screened hybrid HSE06 each relaxed all the atoms, at a fixed lattice. The learned potential PET-MAD, which knows no charge, relaxed 46 starts of the bare defect and 76 with the passivant, and proposed their forms. Rough neutral single points, and then the relaxed states' orbitals, suggested which charges could be stable with the Fermi level between about -0.3 and 1.4 eV on HSE06's scale below. No charge past ±4 was tried, nor past ±2 in a cell that differs from the clean one only by an O atom or an added H. r²SCAN relaxed the likeliest forms, and any that were built by rule, with the charge +2, +1, 0, −1, −2, −3 or −4 when bare and +3, +2, +1, 0, −1, −2 or −3 with the passivant. In each charge that the bare defect or the passivated one held, it also relaxed any new form among the lowest two that another learned potential found from those forms and 32 or more distortions. For the bare and the passivated defect that search had two rounds, whose starts and forms are counted together, repeats included. The second had more and other distortions, and handed up to twice as many forms to r²SCAN. HSE06 relaxed the lowest of them, and further starts. Each charge's lowest state was then solved again with a free spin and a search for lower electronic states. A charge counts only if it stays at the defect, and its periodic images are removed by this study's own solution of Komsa and Pasquarello's model for layered dielectrics. The single points are only of the charges that HSE06 holds. So small a cell can't show a shallow level. A layer's band edges are calculated apart, in the same functional on a k-mesh, and lined up by the potential at its inner atoms. They are the bulk material's, and lack a thin layer's confinement, though a monolayer's are those of the lone sheet. A crystal's have r²SCAN's shift from spin–orbit coupling, which nothing else has, and a glass's lie in the tails of its bands. No energy has vibrations or temperature.", "known_errors": "Against 10 measured activation energies of H₂'s reaction with dangling bonds and of the H's loss, with zero-point terms, HSE06 was 0.35 eV off on average (16% of their size). That missed our marks, but beat predicting no change between like cases. The others' mean misses were: HISS 0.36 eV (17%), r²SCAN 0.39 eV (18%). At the Si and Ge of a channel, its barriers counted from H₂ in the gas were on average 0.33 eV too low (21%), and its energies to free an H atom 0.48 eV too high (18%). Some of the measured barriers count from H₂ dissolved in the oxide, which could move that first error by 0.1 eV (6%) either way. Those are all in Si, SiGe, SiC or SiO₂, and no other material's, passivant's or step's energy was checked. r²SCAN's anharmonic X–H stretches were on average 2.6% from 12 measured ones, some of them on free surfaces. That failed our check, as it did no better between like cases than predicting no change. Against 10 measured levels of dangling bonds at Si and SiC under SiO₂, HSE06 was 0.58 eV off on average (28% of the gap). That failed our check, as it did no better between like cases than predicting no change. On Si its +1/0 levels were on average 0.31 eV too low (28%), and its 0/−1 levels 0.13 eV too high (12%). On SiC those of a C adatom over a second-layer C, which may not be the measured centre, were 2.01 eV too high (62%). Against 46 measured levels of main-group defects in bulk crystals, placed in the middle of such stacks' channels, HSE06 gave a value for 43, and was 0.13 eV off on average (7% of the gap). That missed our marks, but beat predicting no change between like cases. Against 24 measured levels of transition metals placed likewise, HSE06 was 0.18 eV off on average (13% of the gap). That passed our check. Against 9 measured levels in insulators, which are less surely assigned, HSE06 gave a value for 7, and was 0.54 eV off on average (8% of the insulator's calculated gap), mostly too low. That missed our marks, but beat predicting no change between like cases. Against 36 measured valence offsets at insulators, HSE06 was 0.73 eV off on average (36% of their size), mostly too low. That missed our marks, but beat predicting no change between like cases. HSE06's isotropic hyperfine couplings were a median of 22% from 9 measured ones. That missed our marks, but beat predicting no change between like cases. A 4×4 k-mesh moved r²SCAN's formation energies of seven defects by up to 0.03 eV (about 1%) in a stack on Si that is 12 Å wide, and a Si vacancy's by 0.18 eV (about 5%) in one of 11 Å. The search for forms had one round unless the method says two, and it can miss a lower one, above all in a glass. After one round, a harder search put some charge over 0.1 eV lower in r²SCAN in 18 of 70 random defects, by 0.55 eV on average (19% of those formation energies) and up to 1.3. After two, a third round did so in 8 of 50 others, by 0.47 eV on average (23% of those formation energies) and up to 1.0. A state with fewer than two unpaired electrons had our DFT code's light search for lower electronic states, and its standard one lowered none of 180 such states. In 139 defects, VASP's r²SCAN levels on the same structures differed by 0.02 eV on average (0.8% of the first layer's HSE06 gap). In 73 cases drawn at random, a wider search from another seed found a passivated form over 0.1 eV lower in r²SCAN for 21, by up to 3.44 eV (74% of its binding energy). In 69 cases, VASP's r²SCAN binding energy on the same structures differed by 0.03 eV on average (0.5%).", "notes": ["The lone interstitial: In HSE06's charge +1 it brings the new bonds Si75–H237 and Si84–H237. In HSE06's charge −1 it brings the new bond Si75–H237.", "At a level outside the gap of Si, one of the two charges would in time give its carrier to those bands. It stays at the defect here, since this thin cell's gap is wider or its own atoms hold it.", "The interstitial H that some binding energies count from isn't at the named place in every charge. In HSE06 its charge −1 lies 7.4 Å into the Si."], "conventions": "Edges, levels and orbitals count from each functional's own valence edge of Si, where that layer comes nearest to the bare defect, though a lone interstitial inside that layer counts from the edge at its own place. A built-in field makes that edge vary with depth, which moves any energy that changes the charge. A binding energy is what it takes to remove the passivant, and a reaction energy is negative where passivation gives energy off. An energy at an edge or at mid-gap has the Fermi level there in Si, and each defect in its lowest held charge. Atoms keep their numbers in the clean stack, added ones follow those, and z runs across the layers. Each near atom is at its periodic image nearest the defect, so a bond may cross the cell's edge. An IAO charge is an atom's charge in our DFT code's intrinsic atomic orbitals.", "band_edges_eV": {"HSE06": {"Si": {"valence": 0.0, "conduction": 1.13}, "amorphous Si₄O₅N₂": {"valence": -2.5, "conduction": 3.5}}, "HISS": {"Si": {"valence": 0.0, "conduction": 1.41}, "amorphous Si₄O₅N₂": {"valence": -2.83, "conduction": 4.03}}, "TASK": {"Si": {"valence": 0.0, "conduction": 1.0}, "amorphous Si₄O₅N₂": {"valence": -2.38, "conduction": 4.24}}, "r²SCAN": {"Si": {"valence": 0.0, "conduction": 0.76}, "amorphous Si₄O₅N₂": {"valence": -2.11, "conduction": 2.93}}, "G₀W₀ from HSE06, in the bulk crystal, on HSE06's scale, with no like correction to the defect's levels": {"known_error": "G₀W₀'s edges aren't shown to be better than the hybrids'. It has no vertex terms or vibrations, its gap of Si is 1.41 eV, or 26% over the 1.12 measured at room temperature, and a start from r²SCAN made seven crystals' gaps 6 to 15% narrower.", "Si": {"valence": -0.55, "conduction": 0.86}}}, "binding_energy_eV": {"against a free H atom": {"with both in charge +1": {"HSE06": 2.48, "HISS": 2.57, "r²SCAN": 2.43}, "with both in charge 0": {"HSE06": 2.27, "HISS": 2.34, "r²SCAN": 2.29}, "with both in charge −1": {"HSE06": 2.53, "HISS": 2.6, "r²SCAN": 2.5}, "with both in charge −2": {"HSE06": 2.46, "HISS": 2.55, "r²SCAN": 2.45}, "at the valence edge": {"HSE06": 2.48, "HISS": 2.57, "r²SCAN": 2.37}, "at mid-gap": {"HSE06": 2.27, "HISS": 2.34, "r²SCAN": 2.29}, "at the conduction edge": {"HSE06": 2.53, "HISS": 2.6, "r²SCAN": 2.5}}, "against interstitial H, as found at one place 5.5 Å into the Si": {"at the valence edge, where HSE06 gives that the charge +1": {"HSE06": 0.92, "r²SCAN": 0.95}, "at mid-gap, where HSE06 gives that the charge +1": {"HSE06": 1.28, "r²SCAN": 1.25}, "at the conduction edge, where HSE06 gives that the charge −1": {"HSE06": 1.51, "r²SCAN": 1.52}}}, "reaction_energy_at_mid-gap_eV": {"exchanging atoms with H₂ molecules": {"HSE06": -0.01, "HISS": -0.08, "r²SCAN": 0.04}}, "effect on the gap of Si": {"bare, it has a deep level in the gap; with the passivant, it has a deep level in the gap": ["HSE06", "HISS", "TASK", "r²SCAN"]}, "lowest_held_charges_as_the_Fermi_level_rises_through_that_gap": {"bare": {"HSE06": ["+1", "0", "−1"], "HISS": ["+1", "0", "−1"], "TASK": ["0", "−1"], "r²SCAN": ["0", "−1"]}, "passivated": {"HSE06": ["+1", "0", "−1"], "HISS": ["+1", "0", "−1"], "TASK": ["+1", "0", "−1"], "r²SCAN": ["+1", "0", "−1"]}}, "charge_transition_levels_eV": {"bare": {"+2/+1": {"HSE06": -0.26, "HISS": -0.25, "TASK": -0.34}, "+1/0": {"HSE06": 0.03, "HISS": 0.14, "TASK": -0.12, "r²SCAN": -0.06}, "0/−1": {"HSE06": 0.83, "HISS": 1.01, "TASK": 0.64, "r²SCAN": 0.62}, "−1/−2": {"HSE06": 1.27, "HISS": 1.54, "TASK": 1.1, "r²SCAN": 1.04}}, "passivated": {"+1/0": {"HSE06": 0.24, "HISS": 0.36, "TASK": 0.04, "r²SCAN": 0.08}, "0/−1": {"HSE06": 0.57, "HISS": 0.76, "TASK": 0.41, "r²SCAN": 0.41}, "−1/−2": {"HSE06": 1.34, "HISS": 1.59, "TASK": 1.24, "r²SCAN": 1.09}}}, "agreement_of_the_functionals": {"spread_of_the_binding_energy_at_mid-gap": "0.07 eV, or 3% of HSE06's binding energy", "all_give_the_reaction_with_the_elements_one_sign": false}, "bare_at_mid-gap_in_HSE06": [{"charge": "0", "net_spin_moment_mu_B": 0, "atoms": [{"atom": "Pt237", "bonds_angstrom": {"Si84": 2.359, "Si104": 2.361, "Si102": 2.365, "Si82": 2.372}, "bond_angles_degrees": [98.2, 100.0, 106.1, 106.7, 116.6, 126.1], "iao_charge": 0.3}], "new_bonds_angstrom": {"Si82–Pt237": 2.37, "Si84–Pt237": 2.36, "Si102–Pt237": 2.37, "Si104–Pt237": 2.36}, "largest_move_of_a_host_atom_angstrom": {"within 5 Å": 0.26, "beyond": 0.12}, "localised_orbitals": [{"eV": 0.94, "spin": "both", "filling": 0.0, "share_on_the_near_atoms": 0.73, "largest_shares": {"Pt237": 0.21, "Si82": 0.09, "Si104": 0.08, "Si84": 0.07}}, {"eV": 1.1, "spin": "both", "filling": 0.0, "share_on_the_near_atoms": 0.73, "largest_shares": {"Pt237": 0.22, "Si84": 0.11, "Si104": 0.1, "Si102": 0.04}}], "included_correction_for_periodic_images_eV": 0.0}], "passivated_in_HSE06": [{"charge": "+1", "net_spin_moment_mu_B": 0, "atoms": [{"atom": "Pt237", "bonds_angstrom": {"H238": 1.741, "Si84": 2.35, "Si104": 2.411, "Si82": 2.44}, "bond_angles_degrees": [78.4, 99.3, 101.0, 101.0, 101.5, 159.3], "iao_charge": 0.31}, {"atom": "H238", "bonds_angstrom": {"Si102": 1.673, "Pt237": 1.741}, "bond_angles_degrees": [94.6], "iao_charge": -0.12}], "new_bonds_angstrom": {"Si82–Pt237": 2.44, "Si84–Pt237": 2.35, "Si102–H238": 1.67, "Si104–Pt237": 2.41, "Pt237–H238": 1.74}, "largest_move_of_a_host_atom_angstrom": {"within 5 Å": 0.3, "beyond": 0.1}, "localised_orbitals": [{"eV": 0.38, "spin": "both", "filling": 0.0, "share_on_the_near_atoms": 0.68, "largest_shares": {"Pt237": 0.2, "Si82": 0.14, "Si104": 0.1, "Si74": 0.04}}, {"eV": 0.53, "spin": "both", "filling": 0.0, "share_on_the_near_atoms": 0.71, "largest_shares": {"Pt237": 0.19, "Si84": 0.09, "Si104": 0.09, "Si102": 0.07}}], "included_correction_for_periodic_images_eV": 0.04}, {"charge": "0", "net_spin_moment_mu_B": 1, "atoms": [{"atom": "Pt237", "bonds_angstrom": {"H238": 1.647, "Si104": 2.378, "Si84": 2.383, "Si82": 2.393}, "bond_angles_degrees": [71.9, 96.0, 98.1, 98.8, 110.0, 164.5], "iao_charge": 0.35}, {"atom": "H238", "bonds_angstrom": {"Pt237": 1.647}, "iao_charge": -0.11}], "new_bonds_angstrom": {"Si82–Pt237": 2.39, "Si84–Pt237": 2.38, "Si104–Pt237": 2.38, "Pt237–H238": 1.65}, "largest_move_of_a_host_atom_angstrom": {"within 5 Å": 0.17, "beyond": 0.07}, "hirshfeld_spins": {"Pt237": 0.23, "Si102": 0.13, "Si104": 0.11, "Si105": 0.05}, "hyperfine_couplings_MHz": [{"atom": "Pt237", "isotope": "Pt-195", "isotropic": 205.6, "principal_values": [-7.9, 84.4, 540.2]}, {"atom": "Si104", "isotope": "Si-29", "isotropic": -70.3, "principal_values": [-101.0, -55.5, -54.4]}, {"atom": "Si102", "isotope": "Si-29", "isotropic": -55.7, "principal_values": [-93.8, -38.0, -35.3]}, {"atom": "Si105", "isotope": "Si-29", "isotropic": -34.5, "principal_values": [-43.5, -32.8, -27.2]}], "localised_orbitals": [{"eV": 0.08, "spin": "up", "filling": 1.0, "share_on_the_near_atoms": 0.59, "largest_shares": {"Pt237": 0.15, "Si102": 0.09, "Si104": 0.09, "Si82": 0.05}}, {"eV": 0.73, "spin": "down", "filling": 0.0, "share_on_the_near_atoms": 0.68, "largest_shares": {"Pt237": 0.19, "Si102": 0.11, "Si104": 0.08, "Si82": 0.06}}, {"eV": 0.97, "spin": "up", "filling": 0.0, "share_on_the_near_atoms": 0.72, "largest_shares": {"Pt237": 0.21, "Si84": 0.15, "Si104": 0.08, "Si91": 0.04}}, {"eV": 1.09, "spin": "down", "filling": 0.0, "share_on_the_near_atoms": 0.71, "largest_shares": {"Pt237": 0.21, "Si84": 0.14, "Si104": 0.09, "Si75": 0.04}}], "included_correction_for_periodic_images_eV": 0.0, "near_atoms_angstrom": {"Pt237": [-0.44, 0.12, -0.68], "H238": [0.44, -0.12, 0.68], "Si102": [-0.3, -1.89, 0.66], "Si104": [-0.25, 2.21, 0.44], "Si84": [1.42, 0.35, -2.15], "Si82": [-2.2, 0.22, -2.31], "O207": [1.3, 0.86, 2.88], "Si113": [1.53, 2.26, 2.0], "Si111": [1.74, -2.54, 1.68], "Si96": [3.43, 0.37, -0.79], "Si112": [-2.27, 2.41, 1.67], "Si95": [-0.38, -3.59, -1.02], "Si110": [-2.4, -2.41, 1.63], "Si107": [3.44, -1.72, 0.29], "Si75": [1.44, -1.55, -3.67], "Si91": [-4.18, 0.16, -0.95], "Si160": [0.38, 0.68, 4.23], "O223": [-0.64, -0.6, 4.23], "O197": [2.25, -2.33, 3.22]}}, {"charge": "−1", "net_spin_moment_mu_B": 0, "atoms": [{"atom": "Pt237", "bonds_angstrom": {"H238": 1.604, "Si104": 2.336, "Si84": 2.344, "Si102": 2.374, "Si82": 2.415}, "iao_charge": 0.39}, {"atom": "H238", "bonds_angstrom": {"Pt237": 1.604}, "iao_charge": -0.14}], "new_bonds_angstrom": {"Si82–Pt237": 2.42, "Si84–Pt237": 2.34, "Si102–Pt237": 2.37, "Si104–Pt237": 2.34, "Pt237–H238": 1.6}, "largest_move_of_a_host_atom_angstrom": {"within 5 Å": 0.24, "beyond": 0.09}, "localised_orbitals": [{"eV": 0.47, "spin": "both", "filling": 1.0, "share_on_the_near_atoms": 0.61, "largest_shares": {"Pt237": 0.16, "Si102": 0.13, "Si84": 0.07, "Si104": 0.05}}, {"eV": 1.53, "spin": "both", "filling": 0.0, "share_on_the_near_atoms": 0.64, "largest_shares": {"Pt237": 0.18, "Si104": 0.1, "Si84": 0.1, "Si75": 0.04}}], "included_correction_for_periodic_images_eV": 0.08}, {"charge": "−2", "net_spin_moment_mu_B": 1, "atoms": [{"atom": "Pt237", "bonds_angstrom": {"H238": 1.606, "Si102": 2.342, "Si82": 2.347, "Si104": 2.353, "Si84": 2.37}, "iao_charge": 0.39}, {"atom": "H238", "bonds_angstrom": {"Pt237": 1.606}, "iao_charge": -0.17}], "new_bonds_angstrom": {"Si82–Pt237": 2.35, "Si84–Pt237": 2.37, "Si102–Pt237": 2.34, "Si104–Pt237": 2.35, "Pt237–H238": 1.61}, "largest_move_of_a_host_atom_angstrom": {"within 5 Å": 0.18, "beyond": 0.12}, "hirshfeld_spins": {"Pt237": 0.26, "Si104": 0.17, "Si102": 0.08, "Si105": 0.06}, "hyperfine_couplings_MHz": [{"atom": "Pt237", "isotope": "Pt-195", "isotropic": 36.3, "principal_values": [-233.1, -114.7, 456.6]}, {"atom": "Si104", "isotope": "Si-29", "isotropic": -212.0, "principal_values": [-251.7, -193.3, -191.1]}, {"atom": "Si105", "isotope": "Si-29", "isotropic": -63.1, "principal_values": [-70.4, -62.9, -55.9]}, {"atom": "Si102", "isotope": "Si-29", "isotropic": -49.7, "principal_values": [-64.5, -43.1, -41.4]}], "localised_orbitals": [{"eV": 0.89, "spin": "up", "filling": 1.0, "share_on_the_near_atoms": 0.67, "largest_shares": {"Pt237": 0.18, "Si82": 0.14, "Si102": 0.1, "Si111": 0.05}}, {"eV": 0.95, "spin": "down", "filling": 1.0, "share_on_the_near_atoms": 0.67, "largest_shares": {"Pt237": 0.18, "Si82": 0.14, "Si102": 0.11, "Si111": 0.05}}, {"eV": 1.19, "spin": "up", "filling": 1.0, "share_on_the_near_atoms": 0.75, "largest_shares": {"Pt237": 0.2, "Si104": 0.16, "Si102": 0.08, "Si95": 0.06}}], "included_correction_for_periodic_images_eV": 0.27}], "hydrogen's_vibrations_in_r²SCAN": {"charge": "0", "stretches_with_only_that_bond's_atoms_moving_per_cm": [{"bond": "Pt237–H238", "length_angstrom": 1.644, "with_H": {"harmonic": 1909, "anharmonic_fundamental": 1845}, "with_D": {"harmonic": 1354, "anharmonic_fundamental": 1321}}], "harmonic_modes_of_its_H_with_all_other_atoms_held_per_cm": [320, 528, 1915], "their_zero_point_energy_eV": {"H": 0.171, "D": 0.121}}, "higher_forms_with_the_passivant": {"charge +1": {"r²SCAN": [{"eV_higher": 0.38, "net_spin_moment_mu_B": 0, "new_bonds_angstrom": {"Si82–Pt237": 2.37, "Si84–Pt237": 2.34, "Si102–Pt237": 2.36, "Si104–Pt237": 2.36, "Si109–H119": 1.56, "Si110–H238": 1.63, "Si112–H238": 1.7}, "broken_bonds_angstrom": {"Si109–Si110": 4.7, "Si112–H119": 1.97}}, {"eV_higher": 0.7, "net_spin_moment_mu_B": 0, "new_bonds_angstrom": {"Si82–Pt237": 2.39, "Si84–Pt237": 2.38, "Si102–Pt237": 2.39, "Si104–Pt237": 2.38, "Si109–H119": 1.65, "Si110–H238": 1.66, "Pt237–H238": 1.84}, "broken_bonds_angstrom": {"Si109–Si110": 4.44}}]}, "charge 0": {"HSE06": [{"eV_higher": 0.03, "net_spin_moment_mu_B": 1, "new_bonds_angstrom": {"Si82–Pt237": 2.42, "Si84–Pt237": 2.34, "Si102–H238": 1.7, "Si104–Pt237": 2.4, "Pt237–H238": 1.73}}], "r²SCAN": [{"eV_higher": 0.7, "net_spin_moment_mu_B": 1, "new_bonds_angstrom": {"Si82–Pt237": 2.38, "Si84–Pt237": 2.36, "Si102–Pt237": 2.38, "Si104–Pt237": 2.38, "Si109–H119": 1.64, "Si110–H238": 1.66, "Pt237–H238": 1.83}, "broken_bonds_angstrom": {"Si109–Si110": 4.46}}]}, "charge −1": {"HSE06": [{"eV_higher": 0.06, "net_spin_moment_mu_B": 0, "new_bonds_angstrom": {"Si82–Pt237": 2.37, "Si84–Pt237": 2.39, "Si102–Pt237": 2.35, "Si104–Pt237": 2.36, "Pt237–H238": 1.61}}, {"eV_higher": 0.21, "net_spin_moment_mu_B": 2, "new_bonds_angstrom": {"Si82–Pt237": 2.4, "Si84–Pt237": 2.37, "Si102–Pt237": 2.37, "Si104–Pt237": 2.37, "Pt237–H238": 1.61}}], "r²SCAN": [{"eV_higher": 0.06, "net_spin_moment_mu_B": 0, "new_bonds_angstrom": {"Si82–Pt237": 2.37, "Si84–Pt237": 2.38, "Si102–Pt237": 2.36, "Si104–Pt237": 2.36, "Pt237–H238": 1.62}}, {"eV_higher": 0.17, "net_spin_moment_mu_B": 2, "new_bonds_angstrom": {"Si82–Pt237": 2.4, "Si84–Pt237": 2.37, "Si102–Pt237": 2.37, "Si104–Pt237": 2.37, "Pt237–H238": 1.61}}, {"eV_higher": 0.41, "net_spin_moment_mu_B": 0, "new_bonds_angstrom": {"Si82–Pt237": 2.44, "Si84–Pt237": 2.42, "Si102–Pt237": 2.38, "Si104–H119": 1.72, "Si104–Pt237": 2.32, "Si112–Pt237": 2.76, "Pt237–H238": 1.6}}, {"eV_higher": 0.84, "net_spin_moment_mu_B": 0, "new_bonds_angstrom": {"Si82–Pt237": 2.37, "Si84–Pt237": 2.35, "Si102–Pt237": 2.36, "Si104–Pt237": 2.36, "Si109–H119": 1.61, "Si110–H238": 1.66, "Pt237–H238": 1.81}, "broken_bonds_angstrom": {"Si109–Si110": 4.46}}]}, "charge −2": {"r²SCAN": [{"eV_higher": 0.1, "net_spin_moment_mu_B": 1, "new_bonds_angstrom": {"Si82–Pt237": 2.36, "Si84–Pt237": 2.36, "Si102–Pt237": 2.34, "Si104–Pt237": 2.34, "Pt237–H238": 1.62}}]}}, "charges_tried_and_not_held_with_the_passivant": {"r²SCAN": {"+3": "a hole lay in the stack's own filled states, wholly or in part"}}, "run_times": ["r²SCAN relaxation in our DFT code, 33 runs (236 to 237 atoms): 60 to 641 s each on 16 vCPUs (AMD EPYC, AMD EPYC 9755, AMD EPYC 9R45, Intel Xeon, Intel Xeon 6975P-C).", "search of the defect's forms with the learned potential PET-MAD, 6 runs (236 to 237 atoms): 125 to 535 s each on 16 vCPUs (AMD EPYC, Intel Xeon).", "r²SCAN single point with a search for lower states in our DFT code, 4 runs (236 to 237 atoms): 93 to 255 s each on 16 vCPUs (AMD EPYC, Intel Xeon).", "r²SCAN rough single points on the proposed forms in our DFT code, 18 runs (236 to 237 atoms): 27 to 181 s each on 16 vCPUs (AMD EPYC, AMD EPYC 9755, Intel Xeon, Intel Xeon 6975P-C).", "r²SCAN relaxation in our DFT code, 96 runs (236 to 237 atoms): 11 to 41 s each on one H100.", "relaxations with a learned potential, and not DFT, 27 runs (236 to 237 atoms): 3 to 14 s each on one shared H100.", "r²SCAN single point with a search for lower states in our DFT code, 17 runs (236 to 237 atoms): 13 to 41 s each on one H100.", "HSE06 relaxation in our DFT code, 4 runs (236 to 237 atoms): 244 to 1,183 s each on 16 vCPUs (AMD EPYC, Intel Xeon).", "HSE06 single point with a search for lower states in our DFT code (236 atoms): 29 s on one H200.", "HSE06 relaxation in our DFT code, 17 runs (236 to 237 atoms): 14 to 37 s each on one H100.", "HSE06 single point with a search for lower states in our DFT code, 9 runs (236 to 237 atoms): 32 to 54 s each on one H100.", "HISS single point with a search for lower states in our DFT code, 9 runs (236 to 237 atoms): 49 to 107 s each on one H100.", "HISS single point with a search for lower states in our DFT code (236 atoms): 48 s on one H200.", "TASK single point with a search for lower states in our DFT code, 9 runs (236 to 237 atoms): 13 to 19 s each on one H100.", "TASK single point with a search for lower states in our DFT code (236 atoms): 90 s on 16 vCPUs (AMD EPYC).", "r²SCAN displacements of hydrogen in our DFT code (237 atoms): 962 s on 16 vCPUs (AMD EPYC 9755).", "HSE06 single point with a search for lower states in our DFT code, 3 runs (237 atoms): 713 to 1,080 s each on 32 vCPUs (Intel Xeon)."]}